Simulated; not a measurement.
{"formula": "BaNi2(PO4)2", "space_group": "R-3", "property": "phonon spectrum", "method": {"name": "harmonic phonons by finite displacements in r²SCAN+U", "program": "The DFT code for the forces and phonopy 4.13 for the interpolation, with our own scripts for the force constants and sums", "known_error": "In our tests of r²SCAN on magnetic insulators, mostly with a U, the highest optical frequency at Γ, without any longitudinal shift, was typically 1% from the measured one and at worst 35% (17 crystals), and the entropy, which lacks the spins' part, up to 22% too low (4)."}, "notes": ["The force constants are from frozen waves at 8 distinct wavevectors, on a superlattice that is at least 19 Å across.", "The LO–TO splitting is from Born charges and ε∞ found by perturbation theory with PBEsol+U, on the crystal as relaxed in PBEsol+U, with a U of 6.2 eV on Ni, so the longitudinal modes and the highest frequency are less sure than the rest.", "The sums over the modes are given whether or not the crystal survives to each temperature, and leave out anharmonicity, thermal expansion and the spins' part.", "An instability between the calculated wavevectors could be missed, as could a weak one to a uniform strain.", "The Debye temperature is that of a Debye spectrum with the same mean frequency, and can lie far from the usual one, which rests on the sound waves.", "The dispersion's lines are in the reciprocal axes of the conventional cell, and run from Γ up to the wave that doubles the primitive cell. A point with * is interpolated, which is least sure for the lowest branches, and can make a real mode imaginary. At ζ = 0 the longitudinal modes have their shift for that direction.", "Wavevectors q are in the reciprocal axes of the conventional cell.", "The remaining notes are on the crystal's structure and ground state.", "In our tests on oxides of divalent Mn or Ni, the gap in r²SCAN with a U was mostly too narrow, by up to 1.8 eV.", "r²SCAN+U can choose the wrong magnetic order, or give one to a crystal that really has none."], "values": {"has_imaginary_modes": false, "highest_frequency_cm-1": 1166, "optical_frequencies_at_gamma_cm-1": [87, 87, 97, 175, 195, 195, 204, 204, 207, 207, 280, 280, 280, 280, 280, 322, 381, 433, 439, 439, 465, 465, 504, 560, 588, 588, 598, 598, 921, 941, 941, 942, 942, 943, 1080, 1165], "frequencies_at_zone_boundary_cm-1": {"q = (0, 0, 3/2)": [62, 62, 64, 64, 70, 108, 170, 170, 175, 199, 199, 245, 245, 271, 271, 281, 281, 284, 348, 380, 433, 433, 433, 469, 469, 531, 560, 590, 590, 596, 596, 936, 941, 941, 942, 942, 942, 1164, 1165], "q = (1/2, 0, 1/2)": [65, 77, 106, 118, 126, 163, 164, 182, 206, 207, 222, 242, 249, 259, 265, 266, 276, 294, 302, 344, 370, 438, 461, 471, 477, 502, 552, 599, 603, 603, 609, 923, 928, 954, 961, 969, 1052, 1093, 1109], "q = (0, 1/2, 1)": [66, 76, 106, 128, 134, 165, 179, 182, 185, 205, 214, 233, 244, 263, 272, 272, 274, 296, 299, 345, 370, 446, 460, 471, 472, 502, 552, 601, 601, 604, 609, 924, 927, 954, 962, 970, 1049, 1099, 1104]}, "dispersion_cm-1": {"(ζ, 0, 0)": {"ζ = 0": [0, 0, 0, 87, 97, 97, 175, 195, 195, 204, 204, 207, 220, 280, 280, 280, 280, 322, 331, 381, 433, 439, 439, 465, 466, 504, 560, 588, 598, 598, 611, 921, 941, 941, 941, 943, 1045, 1080, 1165], "ζ = 3/4": [59, 71, 79, 97, 105, 147, 162, 180, 191, 212, 225, 231, 239, 263, 268, 270, 285, 301, 312, 362, 395, 438, 453, 471, 475, 507, 555, 595, 597, 601, 611, 925, 931, 946, 954, 958, 1016, 1118, 1135], "ζ = 3/2": [66, 76, 106, 128, 134, 165, 179, 182, 185, 205, 214, 233, 244, 263, 272, 272, 274, 296, 299, 345, 370, 446, 460, 471, 472, 502, 552, 601, 601, 604, 609, 924, 927, 954, 962, 970, 1049, 1099, 1104]}, "(ζ, ζ, 0)": {"ζ = 0": [0, 0, 0, 87, 97, 97, 175, 195, 195, 204, 204, 207, 220, 280, 280, 280, 280, 322, 331, 381, 433, 439, 439, 465, 466, 504, 560, 588, 598, 598, 611, 921, 941, 941, 941, 943, 1045, 1080, 1165], "ζ = 1/3*": [65, 96, 96, 129, 141, 143, 168, 181, 193, 220, 226, 235, 250, 258, 259, 268, 273, 282, 320, 331, 366, 449, 454, 472, 478, 499, 552, 596, 600, 607, 613, 923, 928, 955, 956, 1017, 1019, 1094, 1104], "ζ = 1/2": [66, 76, 106, 128, 134, 165, 179, 182, 185, 205, 214, 233, 244, 263, 272, 272, 274, 296, 299, 345, 370, 446, 460, 471, 472, 502, 552, 601, 601, 604, 609, 924, 927, 954, 962, 970, 1049, 1099, 1104]}, "(0, 0, ζ)": {"ζ = 0": [0, 0, 0, 87, 87, 136, 175, 195, 195, 204, 204, 207, 207, 280, 280, 280, 280, 280, 348, 381, 433, 439, 439, 465, 465, 528, 560, 588, 588, 598, 598, 936, 941, 941, 941, 941, 943, 1156, 1165], "ζ = 3/4*": [34, 34, 42, 82, 82, 125, 175, 179, 179, 199, 199, 231, 231, 276, 276, 281, 281, 283, 348, 381, 433, 436, 436, 467, 467, 529, 560, 589, 589, 597, 597, 936, 941, 941, 942, 942, 943, 1159, 1166], "ζ = 3/2": [62, 62, 64, 64, 70, 108, 170, 170, 175, 199, 199, 245, 245, 271, 271, 281, 281, 284, 348, 380, 433, 433, 433, 469, 469, 531, 560, 590, 590, 596, 596, 936, 941, 941, 942, 942, 942, 1164, 1165]}}, "density_of_states": {"bin_width_cm-1": 100, "percent_of_modes": [8, 15, 23, 8, 11, 10, 5, 0, 0, 13, 4, 4]}, "mean_frequency_cm-1": 456, "mean_frequency_by_element_cm-1": {"Ba": 86, "Ni": 228, "P": 639, "O": 513}, "debye_temperature_of_the_mean_frequency_K": 874, "widest_gap_cm-1": 303, "branch_groups": [{"branches": 25, "range_cm-1": [0, 478], "kinetic_energy_percent": {"O": 56, "Ni": 24, "Ba": 12}}, {"branches": 1, "range_cm-1": [499, 531], "kinetic_energy_percent": {"O": 77, "P": 23}}, {"branches": 1, "range_cm-1": [552, 560], "kinetic_energy_percent": {"O": 83, "P": 16}}, {"branches": 4, "range_cm-1": [588, 618], "kinetic_energy_percent": {"O": 76, "P": 22}}, {"branches": 6, "range_cm-1": [921, 1054], "kinetic_energy_percent": {"O": 72, "P": 28}}, {"branches": 2, "range_cm-1": [1080, 1166], "kinetic_energy_percent": {"O": 58, "P": 42}}], "zero_point_energy_meV_per_atom": 84.7, "vibrational_free_energy_meV_per_atom": {"50 K": 85, "100 K": 83, "200 K": 75, "298 K": 60, "600 K": -17, "1000 K": -173}, "vibrational_entropy_J_per_K_mol_atoms": {"50 K": 1.2, "100 K": 4.4, "200 K": 11.4, "298 K": 17.4, "600 K": 31.2, "1000 K": 42.9}, "isochoric_heat_capacity_J_per_K_mol_atoms": {"50 K": 2.6, "100 K": 7.0, "200 K": 13.3, "298 K": 17.0, "600 K": 21.9, "1000 K": 23.7}, "isochoric_specific_heat_at_298_K_J_per_g_K": 0.496, "mean_on_site_force_constant_N_per_m": {"Ba": 72, "Ni": 211, "P": 979, "O": 329}, "rms_displacement_along_one_axis_at_298_K_Å": {"Ba": 0.096, "Ni": 0.071, "P": 0.065, "O": 0.084}, "rms_displacement_along_one_axis_at_0_K_Å": {"Ba": 0.039, "Ni": 0.039, "P": 0.039, "O": 0.055}, "rms_displacement_by_axis_at_298_K_Å": {"Ba": {"c": 0.107, "perpendicular to c": 0.089}, "Ni": {"c": 0.083, "perpendicular to c": 0.064}, "P": {"c": 0.072, "perpendicular to c": 0.061}, "O": {"c": 0.092, "perpendicular to c": 0.079}}}, "structure": {"cell": {"a": 4.809, "c": 23.379}, "sites": [["Ba", "3a", 0, 0, 0], ["Ni", "6c", 0, 0, 0.1688], ["P", "6c", 0, 0, 0.4268], ["O", "6c", 0, 0, 0.362], ["O", "18f", 0.0088, 0.3111, 0.5517]], "relaxed_in": "r²SCAN+U (U = 2.4 eV on Ni)", "starting_structure": "a measured one from the Crystallography Open Database"}, "ground_state": {"method": "r²SCAN+U", "program": "dft", "energy_above_hull_meV_per_atom": 0, "magnetic_order": "antiferromagnetic"}, "notes_on_the_results": {"notes": ["The optical frequencies at Γ are without the shift of the longitudinal modes, which takes none above the highest.", "The zone's boundary is listed only where a wave doubles the cell. The softest mode there has 46% of its kinetic energy on Ni, 37% on O and 17% on P, and moves the atoms mostly perpendicular to c.", "The forces are those of its calculated antiferromagnetic order at 0 K."]}, "run_times": {"this_property": ["r²SCAN+U single point (13 atoms, 128 k-points, spin-polarised): 32 s on 4 vCPUs (AMD EPYC).", "r²SCAN+U single point, 42 runs (spin-polarised): from 14 s (13 atoms, 128 k-points) to 41 s (26 atoms, 64 k-points) on 16 vCPUs (AMD EPYC), summing to 20 min.", "r²SCAN+U single point, 101 runs (spin-polarised): from 27 s (26 atoms, 64 k-points) to 78 s (52 atoms, 32 k-points) on 16 vCPUs, summing to 93 min.", "PBEsol+U single point, 2 runs (13 atoms, spin-polarised): 9 s (64 k-points) and 33 s (256 k-points) on 4 vCPUs (AMD EPYC).", "PBEsol+U relaxation (13 atoms, 64 k-points, spin-polarised, 7 steps): 20 s on 4 vCPUs (AMD EPYC).", "PBEsol+U single point with band energies (13 atoms, 256 k-points, bands at 69 k-points, spin-polarised): 23 s on 16 vCPUs (AMD EPYC).", "PBEsol+U single point with band energies (13 atoms, 256 k-points, bands at 23 k-points, spin-polarised): 39 s on 4 vCPUs (AMD EPYC).", "PBEsol+U DFPT permittivity and Born charges with their ground state (13 atoms, 64 k-points, spin-polarised): 79 s on 16 vCPUs (AMD EPYC).", "phonopy, phonon spectrum and thermal properties from given force constants (13 atoms): 7 s on 4 vCPUs (AMD EPYC).", "phonopy, phonon density of states from given force constants (13 atoms): 4 s on 4 vCPUs (AMD EPYC).", "phonopy, phonon dispersion from given force constants (13 atoms): 2 s on 4 vCPUs (AMD EPYC).", "Together these used 31 vCPU-hours."]}}